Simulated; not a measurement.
{"material": "amorphous Mg₀.₅Zr₀.₅O₀.₉₁N₀.₃₉ on GaN", "family": "amorphous insulators on GaN and silicon carbide", "design": {"channel": "GaN", "host": "Zr", "guest": "Mg", "share": 0.5, "nitrogen": 0.3}, "what": "band alignment of amorphous Mg₀.₅Zr₀.₅O₀.₉₁N₀.₃₉ on GaN(0001)", "method": "The line-up is the mean of 10 stacks in r²SCAN, and the insulator's edges are the median of 6 vibrating cells in dielectric-dependent PBE0. All were quenched with the learned potential PET-MAD. The channel's edges are HSE06's, with spin–orbit coupling. The code is our DFT code, but for the channel's lattice and spin–orbit shift and the permittivity, which are VASP's. The interfaces are abrupt, with no interlayer. A stack has a gap if r²SCAN gives it over 0.3 eV at its one k-point. The others are averaged in, and the barriers are unsound if they are the majority. The optical permittivity is from r²SCAN in VASP.", "check_against_measurements": {"summary": "Barriers for holes were compared with 18 photoemission values from three groups, mostly of simple oxides on GaN. A change of insulator within one group's values was 0.63 eV off, against 1.03 eV for predicting no change, but among the metal oxides alone it was hardly better than predicting no change. Barriers for electrons failed the same check (1.6 eV off, no better than no change), and oxynitrides, the interface's own dipole and the other properties are unchecked.", "properties": {"barrier for holes": {"bar": "missed, with an error in a change of 0.63 eV, where 0.5 was allowed and predicting no change gives 1.03", "least_change_taken_as_resolved": "0.65 eV"}}, "failed": {"barrier for electrons": "an error in a change of 1.63 eV, against a bar of 0.50 and 1.60 for predicting no change"}}, "known_limit": "Against 12 measured cases on GaN and SiC, ten of this method's conduction edges were within about 0.8 eV, as often high as low. MgO's was about 3 eV too low, and that of an oxide of Al and Ti 1.5 eV too high. So a change in the barrier for electrons between insulators was no better than predicting none.", "caveats": ["By our own rule, a cell is partly crystallised if its cations' strongest Bragg peak is over half a perfect crystal's. Glassy ones have 0.15 to 0.4 of it, and some lie between.", "The hybrid's gaps of these glasses can miss those of real films by about 2 eV either way. Silica's is 9.9 eV against a measured 8.9 (Afanas'ev and Stesmans, 2000), and MgO's barriers on GaN are 2.3 eV for holes and 0.1 for electrons, against a measured 1.2 and 2.8 (Supardan and colleagues, 2019)."], "why_null": "On GaN, this method put the conduction edge about 3 eV too low for MgO, and 1.5 eV too high for an oxide of Al and Ti, so it gives no barrier for electrons for insulators like those.", "against_photoemission": "This very pair wasn't compared. In the check's MgO on GaN, the insulator's conduction edge over the channel's valence edge is 2.91 eV below one group's measured value, and the barrier for holes is 1.12 eV above one group's measured value. In the check's ZrO₂ on GaN, the insulator's conduction edge over the channel's valence edge is 0.32 eV below one group's measured value, and the barrier for holes is 0.75 eV above one group's measured value. Nitrogen moves the valence edge, and this design may miss by another amount.", "percent_of_stacks_with_a_gap": 100.0, "channel_gap_ev": 3.154, "values": {"electron_barrier_ev": null, "hole_barrier_ev": 0.082, "insulator_gap_ev": 4.26, "density_g_cm3": 4.284, "optical_permittivity": 4.499}, "standard_errors_of_sampling": {"electron_barrier_ev": null, "hole_barrier_ev": 0.097, "insulator_gap_ev": 0.136, "density_g_cm3": 0.027, "optical_permittivity": 0.053}, "partly_crystallised_but_counted_with_the_rest": {"stacks": "1 of 10", "cells_of_the_glass": "0 of 6"}, "definitions": "The barrier for holes is the channel's valence edge less the insulator's, and that for electrons is the insulator's conduction edge less the channel's. By our own rule, the glass's valence edge passes over one filled level for every 20 anions, which in oxides usually puts it 0.2 to 0.7 eV under the highest, and with nitrogen can put it further. Its conduction edge passes over up to as many empty levels that are spread over fewer than ten atoms.", "run_times": ["r²SCAN and HSE06 on the channel's crystal in our DFT code (4 atoms): 11 s on 16 vCPUs (Intel Xeon).", "melt, quench and vibrations of the glass with PET-MAD, 6 runs (115 atoms): 2,137 to 2,238 s each on 4 vCPUs (AMD EPYC).", "r²SCAN relaxation of the glass in our DFT code, 6 runs (115 atoms): 210 to 1,038 s each on 16 vCPUs (AMD EPYC, Intel Xeon).", "levels of the glass in our DFT code, once with HSE06 and twice with dielectric-dependent PBE0, 6 runs (115 atoms): 276 to 487 s each on 16 vCPUs (AMD EPYC, Intel Xeon).", "melt and quench of the insulator on the channel with PET-MAD, 10 runs (296 atoms): 733 to 1,721 s each on 16 vCPUs (AMD EPYC, Intel Xeon).", "r²SCAN relaxation of the stack in our DFT code, 10 runs (386 atoms): 341 to 924 s each on 16 vCPUs (AMD EPYC, Intel Xeon)."]}